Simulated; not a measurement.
{"formula": "AgFe2GaTe4", "space_group": "I-42m", "property": "band gap and magnetic moments under pressure", "method": {"name": "r²SCAN+rVV10, from cells of slightly less and more volume with the shape and atoms relaxed, at 0 K", "program": "dft", "known_error": "In our tests of r²SCAN on nine mostly stiff crystals without moments, the gap's dE/d ln V was on average 1.0 eV from the measured one and its dE/dP 7 meV per GPa, though a soft crystal's error per GPa can be many times that, and those tests say nothing of a magnet's slopes."}, "notes": ["The slopes leave out spin–orbit coupling, which can change them.", "The remaining notes are on the crystal's structure and ground state.", "r²SCAN's large moments can open a gap in a chalcogenide or pnictide of Fe, Co or Ni that is really a metal, as FeSe is, though a real gap may also be over twice as wide.", "r²SCAN+rVV10 can choose the wrong magnetic order, or give one to a crystal that really has none."], "caution": "Some of these results are doubtful; see the notes after them.", "values": {"gap_slope_with_pressure_meV_per_GPa": -25.8, "gap_slope_with_log_volume_eV": 1.28, "least_direct_gap_slope_with_log_volume_eV": 0.94, "log_moment_slope_with_log_volume": 0.35, "hydrostatic_bulk_modulus_GPa": 49.5}, "structure": {"cell": {"a": 6.135, "c": 12.218}, "sites": [["Ag", "2a", 0, 0, 0], ["Fe", "4d", 0, 0.5, 0.25], ["Ga", "2b", 0, 0, 0.5], ["Te", "8i", 0.2411, 0.2411, 0.3698]], "relaxed_in": "r²SCAN+rVV10", "starting_structure": "a calculated one from the Materials Project"}, "ground_state": {"method": "r²SCAN+rVV10", "program": "dft", "energy_above_hull_meV_per_atom": 83, "band_gap_eV": 0.31, "band_gap_with_spin_orbit_eV": 0.3, "magnetic_order": "antiferromagnetic"}, "notes_on_the_results": {"notes": ["With 1% less and more volume (steps of 0.01 in ln V), and the shape and atoms relaxed, in the same magnetic order, the pressure changes by +0.51 and −0.48 GPa, which is a bulk modulus of 49.5 GPa. Each 1% of volume changes a by 0.33% and c by 0.34%.", "The r²SCAN+rVV10 gap changes by −13 meV when squeezed and by +13 meV when stretched, so dE/d ln V is 1.28 eV and dE/dP is −25.8 meV per GPa.", "The least direct gap changes by −9 meV when squeezed and by +9 meV when stretched, so its dE/d ln V is 0.94 eV and its dE/dP is −19.0 meV per GPa.", "The integral of the spin density's size, which is 0.89 μB per atom, changes by −0.35% when squeezed and by +0.34% when stretched, so d ln m/d ln V is 0.35.", "A slope of under 1 eV in the volume is within the method's error, so even its sign is unsure."]}, "run_times": {"this_property": ["r²SCAN+rVV10 relaxation in a fixed cell, 6 runs (16 atoms, 90 k-points, spin-polarised): from 48 s (1 step) to 2.5 min (4 steps) on 16 vCPUs (AMD EPYC), summing to 9.3 min.", "r²SCAN+rVV10 single point, 3 runs (8 atoms, 180 k-points, spin-polarised): 20 to 23 s each on 16 vCPUs (AMD EPYC), summing to 64 s.", "r²SCAN+rVV10 single point with band energies, 3 runs (8 atoms, 180 k-points, bands at 61 k-points, spin-polarised): 26 to 32 s each on 16 vCPUs (AMD EPYC), summing to 90 s.", "Together these used 3.2 vCPU-hours."]}}